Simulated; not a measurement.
{"formula": "Rb5CuO2Te", "space_group": "P4/mmm", "property": "electric field gradients and quadrupole couplings", "method": {"name": "r²SCAN+rVV10", "program": "dft", "known_error": "In our tests on 74 crystals, 83 quadrupole couplings of various elements lay typically 10% from the measured ones, and within 25% four times in five, though small ones can be far off."}, "notes": ["The gradients are for atoms at rest. Vzz is the tensor's principal value of largest size. A coupling is the size of eQVzz/h, for the isotope's tabulated quadrupole moment Q (Stone, IAEA, INDC(NDS)-0833, 2021). A site's number counts its element's sites in the structure's order.", "Spin–orbit coupling is left out, which can move the gradients at and beside Te. In our tests it moved some heavy elements' by next to nothing, and Bi's in Bi₂Se₃ by over half.", "The remaining notes are on the crystal's structure and ground state.", "r²SCAN+rVV10 puts Cu's and Ag's filled d levels too high, so such a compound's gap is typically 0.6 to 1.1 eV too narrow, and can close."], "values": {"sites": {"Rb1": {"Vzz_1e21_V_per_m2": -9.68, "asymmetry": 0.0, "isotope": "87Rb", "quadrupole_coupling_size_MHz": 31.2, "highest_NQR_line_MHz": 15.6}, "Rb2": {"Vzz_1e21_V_per_m2": -12.3, "asymmetry": 0.03, "isotope": "87Rb", "quadrupole_coupling_size_MHz": 39.6, "highest_NQR_line_MHz": 19.8}, "Cu": {"Vzz_1e21_V_per_m2": -10.0, "asymmetry": 0.0, "Vzz_axis": "along c (towards a neighbouring O)", "isotope": "63Cu", "quadrupole_coupling_size_MHz": 53.4, "highest_NQR_line_MHz": 26.7}, "O": {"Vzz_1e21_V_per_m2": 5.59, "asymmetry": 0.0, "isotope": "17O", "quadrupole_coupling_size_MHz": 3.46, "highest_NQR_line_MHz": 1.04}, "Te": {"Vzz_1e21_V_per_m2": 1.19, "asymmetry": 0.0}}}, "structure": {"cell": {"a": 5.614, "c": 9.153}, "sites": [["Rb", "1a", 0, 0, 0], ["Rb", "4i", 0, 0.5, 0.2701], ["Cu", "1b", 0, 0, 0.5], ["O", "2g", 0, 0, 0.3052], ["Te", "1c", 0.5, 0.5, 0]], "relaxed_in": "r²SCAN+rVV10", "starting_structure": "a calculated one from the Alexandria database"}, "ground_state": {"method": "r²SCAN+rVV10", "program": "dft", "energy_above_hull_meV_per_atom": 0, "magnetic_order": "none"}, "notes_on_the_results": {"notes": ["By Löwdin's projections, Cu's d orbitals hold 9.56 electrons, and dxy + dx²−y² − (dxz + dyz)/2 − dz² is +0.41, with z along the axis of Vzz. These counts move charge from anions to cations, so they compare only between sites with like neighbours, and to about 0.03 electron. A positive imbalance makes Vzz more positive, but uneven p orbitals, which aren't counted, often outweigh it."]}, "run_times": {"this_property": ["r²SCAN+rVV10 single point with electric field gradients (9 atoms, 128 k-points): 25 s on 4 vCPUs (Intel Xeon).", "r²SCAN+rVV10 single point (9 atoms, 128 k-points): 23 s on 4 vCPUs (Intel Xeon).", "Together these used 3.2 vCPU-minutes."]}}